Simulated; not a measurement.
{"formula": "Ba5Au5Zn2", "space_group": "C2/m", "property": "electric field gradients and quadrupole couplings", "method": {"name": "r²SCAN", "program": "dft", "known_error": "These runs use's own PAW data, which differ from the ground state's."}, "notes": ["The gradients are for atoms at rest. Vzz is the tensor's principal value of largest size. A coupling is the size of eQVzz/h, for the isotope's tabulated quadrupole moment Q (Stone, IAEA, INDC(NDS)-0833, 2021). A site's number counts its element's sites in the structure's order.", "Spin–orbit coupling is left out, which can move the gradients at and beside Au. In our tests it moved some heavy elements' by next to nothing, and Bi's in Bi₂Se₃ by over half."], "caution": "Some of these results are doubtful; see the notes after them.", "values": {"sites": {"Ba1": {"Vzz_1e21_V_per_m2": -4.81, "asymmetry": 0.22, "isotope": "137Ba", "quadrupole_coupling_size_MHz": 27.5, "highest_NQR_line_MHz": 13.8}, "Ba2": {"Vzz_1e21_V_per_m2": 5.91, "asymmetry": 0.3, "isotope": "137Ba", "quadrupole_coupling_size_MHz": 33.7, "highest_NQR_line_MHz": 17.1}, "Ba3": {"Vzz_1e21_V_per_m2": 4.93, "asymmetry": 0.92, "isotope": "137Ba", "quadrupole_coupling_size_MHz": 28.1, "highest_NQR_line_MHz": 15.9}, "Au1": {"Vzz_1e21_V_per_m2": -20.7, "asymmetry": 0.32, "Vzz_axis": "along c", "isotope": "197Au", "quadrupole_coupling_size_MHz": 273, "highest_NQR_line_MHz": 139}, "Au2": {"Vzz_1e21_V_per_m2": 16.5, "asymmetry": 0.34, "Vzz_axis": "at 87° to its shortest bond (to Zn)", "isotope": "197Au", "quadrupole_coupling_size_MHz": 218, "highest_NQR_line_MHz": 111}, "Au3": {"Vzz_1e21_V_per_m2": -24.2, "asymmetry": 0.05, "Vzz_axis": "towards a neighbouring Zn", "isotope": "197Au", "quadrupole_coupling_size_MHz": 319, "highest_NQR_line_MHz": 160}, "Zn": {"Vzz_1e21_V_per_m2": 6.21, "asymmetry": 0.15, "isotope": "67Zn", "quadrupole_coupling_size_MHz": 18.3, "highest_NQR_line_MHz": 5.47}}}, "structure": {"cell": {"a": 17.163, "b": 4.464, "c": 12.979, "beta": 131.64}, "sites": [["Ba", "2a", 0, 0, 0], ["Ba", "4i", 0.3205, 0, 0.421], ["Ba", "4i", 0.3773, 0, 0.182], ["Au", "2c", 0, 0, 0.5], ["Au", "4i", 0.0738, 0, 0.3206], ["Au", "4i", 0.2988, 0, 0.8533], ["Zn", "4i", 0.3815, 0, 0.7347]], "relaxed_in": "r²SCAN", "starting_structure": "a calculated one from the Alexandria database"}, "ground_state": {"method": "r²SCAN", "program": "dft", "energy_above_hull_meV_per_atom": 42, "magnetic_order": "none"}, "notes_on_the_results": {"notes": ["By Löwdin's projections in the DFT code, Au1's d orbitals hold 9.75 electrons, and dxy + dx²−y² − (dxz + dyz)/2 − dz² is −0.01, with z along the axis of Vzz; Au2's d orbitals hold 9.73 electrons, and dxy + dx²−y² − (dxz + dyz)/2 − dz² is 0.00, with z along the axis of Vzz; Au3's d orbitals hold 9.74 electrons, and dxy + dx²−y² − (dxz + dyz)/2 − dz² is +0.02, with z along the axis of Vzz. These counts move charge from anions to cations, so they compare only between sites with like neighbours, and to about 0.03 electron. A positive imbalance makes Vzz more positive, but uneven p orbitals, which aren't counted, often outweigh it.", "The gradient at Au1, Au2 and Au3 is less sure than the known error says. Those of linear gold(I) were 11 to 38% too small, and those of square-planar gold(III) up to 1.9 mm/s off, most of all where the measured one is near zero.", "At Ba1, Ba2, Ba3 and Zn, a coarser mesh of k-points may change the gradient by up to a quarter, or by 0.04 × 10²¹ V/m² where it is small.", "Where the asymmetry is near 1, Vzz's sign and axis say little."]}, "run_times": {"this_property": ["r²SCAN single point with electric field gradients (12 atoms, 540 k-points): 59 s on 16 vCPUs (Intel Xeon).", "r²SCAN single point with electric field gradients on a coarser k-mesh as a check (12 atoms, 300 k-points): 94 s on 4 vCPUs (Intel Xeon).", "r²SCAN single point (12 atoms, 300 k-points): 23 s on 16 vCPUs (AMD EPYC).", "Together these used 28 vCPU-minutes."]}}